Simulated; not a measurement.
{"film": "Mo", "face": "Mo(321)", "precursor": "MoO2(acac)2", "co_reactants": ["B2H6"], "abbreviations": {"Hacac": "acetylacetone (enol), C5H8O2", "acac": "acetylacetonate, C5H7O2"}, "about": "A calculated cycle of thermal atomic layer deposition (ALD), in growth on one face of the film itself, so it says nothing of nucleation on another material. Its values are calculated, and use a measurement only where they say so. The precursor and the process may never have been tried, and volatility wasn't calculated. * marks an adsorbed species, (g) a gas and (s) a solid. Formulas show which atoms are joined, and no multiple bonds.", "caveat": "In rev-vdW-DF2's tests of this slab with Cl, CO and an adatom, a finer k-mesh than the energies' moved an energy of adsorption by up to 0.02 eV (0.9%), a wider cell (where the site was the same) by 0.010 eV (0.5%), and more held layers by 0.007 eV (0.4%), where the percentages are of those energies' mean size.", "series": ["Thermal ALD on Mo(321) with B2H6, in which the metal's precursor changes", "Thermal ALD on Mo(321) from MoO2(acac)2, in which the co-reactant changes", "Thermal ALD from MoO2(acac)2 and B2H6, in which the film or its face changes"], "conditions": "MoO2(acac)2 at 10 Pa for 2 s, then B2H6 at 100 Pa for 10 s, each followed by 5 s in vacuum. Single BH3 units are in equilibrium with larger molecules, which are taken to land as such units with no barrier.", "method": {"slab": "The slab was cut from the crystal at rev-vdW-DF2's lattice (a = 3.149 Å), and is 8.2 Å thick, with its lowest 45% of atoms held. It has narrow (110) terraces, between close-packed steps.", "dft": "Plane-wave PAW DFT in our DFT code. Each adsorbed fragment and each step was calculated alone on a slab about 11 to 14 Å wide. Learned potentials proposed poses and paths, and rev-vdW-DF2 gave the structures and the adsorbates' harmonic vibrations. r²SCAN+rVV10, optB88-vdW and RPBE are single points on those. optB88-vdW is close kin to rev-vdW-DF2, so their agreement shows little. RPBE has no dispersion, and can leave a molecule unbound on those structures, which acts as a false barrier to its landing, so its kinetics means little for bulky precursors.", "network": "The steps were listed by rule: the loss of each ligand, the scissions of small fragments, chosen transfers of H and of ligands, and the ways to volatile products. A step outside that list may be faster. A metal complex or silane that any of our cycles doses is taken only in the pose in which it lands, even where a step makes it on the face. Some have a form that is lower by 0.2 to about 2 eV, so such a step can be far too slow. A larger ligand breaks down only by the one or two routes that a rough search with the learned potential PET-MAD found easiest, and takes H in one order. That choice matters: for one Ru precursor, adding other cycles' carbon fragments cut the growth 7 to 600 times, and the precursor's own deposition thousands of times.", "rates": "Harmonic transition-state theory, on the adsorbates' own modes less a saddle's lowest, with those under 50 cm⁻¹ raised to that, and ideal gases with their full entropy. There's no tunnelling, and equivalent paths count once. Diffusion and a molecule's landing in its adsorbed state are assumed to have no barrier. An atom joins or leaves a solid, with no barrier, as a bare adatom. On a flat face a lone one usually lies well above the solid, so the last ligand may leave more easily at a real step or island. A metal atom can also do so with one of the face's O, as at a kink, and in a further run with one halogen. Either can give etching, which may or may not be real. Where DFT's layers of a compound film's own elements, or of Al or Zn, gather into islands, atoms also pass straight between those and the solids, which can speed etching as well as growth, though a step's values are a lone adatom's. Other atoms first have to leave theirs.", "simulation": "Our own mean-field rate equations, with 15 sites a nm² and nothing fitted to measurements, ran from the clean face for up to 100 cycles. Residues can go on building up for thousands, so even a growth that isn't marked as still changing may later fall, or stop. By-products never return, one with a metal, Si or B but no C or H leaves no faster than its vapour pressure in that functional allows (where it isn't also a reactant, and the calculated solids and 100 Pa of O2 can make it up; RPBE's is often many powers of ten above the others', and can give false etching), and the face keeps its structure. In a cycle, residues stay on top and block the face, and a solid that their chemical potentials favour is only noted. The precursor was also run by itself, on the steps that all its cycles on this face share, and once more with its metal's carbides, nitrides, oxides and phosphides free to grow and one atomic layer of the film within reach. Any carbon of its own can also become graphite, with no barrier, in a third such run, and in no other. In those three its own O, and its N except on a nitride, are crowded as its other fragments are. No other solid has a surface of its own, so the model can miss the growth of an oxide that ends a real window. The cycles ended sooner only where they repeated exactly, or were very slow to integrate. Any others are marked as still changing if their deposit varied by over 5% plus 0.005 atoms a nm² in the last 30, unless they swing. A swing's mean can depend on the time steps. Si or B that nothing takes up stays adsorbed, so its dose limits itself by assumption. Bare foreign adatoms that are under 1e-20 a site name no solid, unless the face also holds islands of them, or bare carbon chains.", "crowding": "A fragment's binding weakens as in DFT's layers of it, or of one with the same two or more atoms other than H, and steeply beyond the densest, which a small cell can make too sharp for a large ligand. Any other, and NH3, is raised by the layer's spreading pressure times its van der Waals footprint, and if it's volatile by at most its binding. Any attraction in DFT's layers is left out, unless single atoms gather into islands. A gas with a calculated vapour pressure counts as volatile above 1e-4 Pa, a sharp switch that can itself start or stop the growth. Only this cycle's own layers lend their curves, so another cycle on this face may crowd the same fragment differently. A molecule that may lie on top of the layer takes almost no room, so one that evaporates slowly can pile up past a layer. A metal complex's saddle is raised as its reactants are, and any other by the mean of its two sides. There are no hydrogen bonds between unlike species, so NH3 and H2O are hindered too much. In 5678 of our rev-vdW-DF2 calculations of a fragment or a saddle in a layer of another, made after this rule was chosen, the mean rise was 0.52 eV, and 0.80 eV by this rule, whose mean error was 0.50 eV (77% of the rises' mean size). 40% of those layers were of O, CO, Cl or F, and 75% on pure metals. A full layer can jam, since a step's products need their whole size in it, which can give a false lack of growth. Growth can be very sensitive to those sizes: making one residue 7% smaller cut one cycle's a hundredfold, and giving fragments that differ only in H their own sizes, in place of one, moved some onsets by over 200 K, in several functionals alike. The model also assumes that H crowds only H, that bare metal atoms crowd only each other, that a co-reactant's own O, N, halogen, Si, B, Al or Zn species crowd only each other (but for O beside a halide or oxide precursor), and that all the rest crowd each other. In DFT's layers those groups do crowd each other. The assumption stands in for a real layer's defects and for reactions on top of it, so the groups' amounts can add up to more than a real face holds. One further run has a single group. Where a layer was calculated in two cells, and its lone fragment binds more strongly in the wider one than in the narrower, that gain is left out, as is any smaller repulsion. B with one or two H or halogens and no layer of its own is assumed to be crowded as B is, since by its footprint a full layer of B could never leave."}, "checks_against_measurements": ["This model missed our pass mark against published processes (70% of each outcome right, and temperatures within 50 K, better than guessing their median and 75% in order). So did an earlier version, whose cases guided its changes. It ran at its own doses, on flat faces, and is fitted to no case, but wasn't built blind to any. Growth counted, self-limited or not, at any temperature that the paper tried, unless one foreign solid stayed favoured. The figures are rev-vdW-DF2's. Its new cases are too few for a pass. Of 6 processes that grew the metal, it grew it in 3, but all of those are just old cases with one more dose. In 6 that grew an oxide or a nitride, it grew no metal, but nothing else either. For 7 precursors, its temperatures of decomposition were a mean 219 K from the published ones (42% of the absolute temperature; +162 K with its sign), or 120 K (23%; +40 K) if their carbon can become graphite, against 85 K for guessing their median. Many of the published ones are only upper bounds, and one is disputed. On the old cases, which are no test of the changes, it grew the metal in 19 of the 24 that did (RPBE in 4, and rev-vdW-DF2 in 2 if every adsorbate crowds every other), and wrongly in 3 of the 11 that didn't. It was off by 78 K (16%; +58 K) in 18 lowest reported temperatures of growth, against 47 K for guessing, and by 267 K (50%; +255 K) in 8 of decomposition, or 126 K (24%; +37 K) with graphite, against 86 K. Temperatures outside 50 to 650 °C count as those ends, and without graphite 9 of the 15 precursors didn't decompose below 650 °C. Most of the processes that grew the metal burn the ligands of Ru, Rh or Ir, and none confirms the model's growth from a chloride, or of a silicide or an aluminide.", "Against the tabulated enthalpies of 26 whole reactions of 12 precursors (halides, carbonyls and RuO₄), for each molecule of precursor, the mean absolute error was 1.57 eV (47% of the mean size) in rev-vdW-DF2, 1.59 (47%) in r²SCAN+rVV10, 1.94 (57%) in optB88-vdW and 1.76 (52%) in RPBE. Every one was too far uphill in every method, so the methods' spread doesn't show this error. VASP repeated three of them in all but RPBE, and was a further 0.05 to 0.36 eV uphill (2% to 13% of the error). In rev-vdW-DF2, 93 differences between them of over 0.3 eV (5.1 on average) were 15% off, and 95% had the right sign. So rev-vdW-DF2 missed our pass mark (0.5 eV and 15%). For 3 that burn two precursors' ligands, the mean absolute error was 5.53 eV (8.9% of the mean size) in rev-vdW-DF2, 4.46 (7.1%) in r²SCAN+rVV10, 5.67 (9.1%) in optB88-vdW and 4.88 (7.8%) in RPBE. So rev-vdW-DF2 missed our pass mark (the same).", "Against 15 barriers of small molecules on Ru, Rh, Ir and NiAl, derived from measurements (three are those of functionals that match molecular beams, one of them RPBE), the mean absolute error was 0.41 eV (46% of the mean size) in rev-vdW-DF2, 0.50 (55%) in r²SCAN+rVV10, 0.35 (39%) in optB88-vdW and 0.16 (18%) in RPBE. On average rev-vdW-DF2 put the 7 from the gas 0.56 eV (77%) too low, the 5 splittings on the surface 0.29 eV (31%) too low and the 3 recombinations 0.28 eV (22%) too high. In rev-vdW-DF2, 29 differences between them of over 0.2 eV (0.87 on average) were 58% off, and 86% had the right sign. So rev-vdW-DF2 missed our pass mark (0.2 eV and 25%, with differences under 50% off and 85% right in sign). RPBE met it. Trends between faces are barely tested. No measured case had a halogen, a precursor or a large ligand, or was on Mo or a silicide.", "Against 9 binding energies of H, O and small molecules on Ru, Rh and Ir, derived from measurements, the mean absolute error was 0.33 eV (29% of the mean size) in rev-vdW-DF2, 0.49 (43%) in r²SCAN+rVV10, 0.33 (29%) in optB88-vdW and 0.29 (25%) in RPBE. In rev-vdW-DF2, all of them were too strong. RPBE's error is mostly that of NH₃ and two alkanes, which it binds too weakly or not at all. In rev-vdW-DF2, 7 differences between them of over 0.2 eV (0.61 on average) were 25% off, and 100% had the right sign. So rev-vdW-DF2 missed our pass mark (0.2 eV and 25%, with differences under 50% off and 85% right in sign). Trends between faces are barely tested. No measured case had a halogen, a precursor or a large ligand, or was on Mo or a compound."], "this_network": {"fragments": 103, "steps": {"with a saddle": 185, "with no saddle on their lowest proposed path": 5, "with an estimated top": 5}, "layers": 13}, "how_steps_are_given": "Each functional's list is the reaction energy and the barrier (electronic, in eV), and log10 of the rate constant per second at 200, 300 and 400 °C. All are for the bare face, and count from reactants that lie apart, so crowding changes them. A rate is the constant times each reactant's coverage, and a landing's is for one site at its dose's pressure. The bonds and the prefactor are rev-vdW-DF2's, and the prefactor goes with the electronic barrier at 300 °C. The lists of fastest steps rank only scissions, chosen transfers and desorption, and not additions or most other reverse steps, which may be faster.", "cycle": {"simulation": "rev-vdW-DF2's at 400 °C", "outcome": "no growth of Mo, with solid B favoured", "route": "A closed route for one unit of film, which doesn't run at any useful rate. It's pieced together from the commonest steps in any of that simulation's cycles, with a preference for taking up a co-reactant and for ordinary by-products.", "net": {"reaction": "MoO2(acac)2(g) + 14/11 BH3(g) → Mo(s) + 14/11 BH2OC(CH3)(CHC(CH3)(O))(g) + 0.4242 CH3C(O)CHCCH2(g) + 1.515 CO2(g) + 21/11 H2(g)", "electronic energy, and free energy at 200, 300 and 400 °C with each gas at 1 bar, in eV": {"rev-vdW-DF2": [0.34, -1.74, -2.12, -2.49], "r²SCAN+rVV10": [0.61, -1.48, -1.86, -2.23], "optB88-vdW": [0.66, -1.43, -1.8, -2.18], "RPBE": [0.0, -2.09, -2.47, -2.84]}, "agreement": "The functionals agree on the sign at 300 °C, where they differ by up to 0.67 eV, or 32% of its mean size.", "by_other_methods": {"about": "Enthalpy at 298 K, partly from measurement. The gases and the solid's free atoms are in each method, in Gaussians, with rev-vdW-DF2's vibrations. The atoms condense by their elements' measured enthalpies of sublimation (CRC Handbook, 2000), and a compound forms from its elements in rev-vdW-DF2. It has no spin–orbit coupling, whose lowering of a heavy atom would put deposition further downhill. No rate or simulation uses it. Against the tabulated enthalpies of 12 reductions of gaseous halides and oxides by H₂, the mean absolute error was 0.46 eV (20% of the mean size) in ωB97M-V, 0.55 (23%) in ωB97M(2) and 0.35 (15%) in CCSD(T). So ωB97M-V missed our pass mark (0.5 eV and 15%). On the 26 reactions by which the slabs' methods were checked, the mean absolute error was 0.72 eV (21% of the mean size) in ωB97M-V, 0.85 (25%) in ωB97M(2) and 0.32 (9.4%) in CCSD(T). On the 3 that burn ligands, the mean absolute error was 1.68 eV (2.7% of the mean size) in ωB97M-V, 1.68 (2.7%) in ωB97M(2) and 0.32 (2.1%) in CCSD(T) (on the 1 that gave a value). No scored case had Rh or Ir.", "enthalpy_at_25_°C_eV": {"CCSD(T)": -0.66, "ωB97M-V": -1.26, "ωB97M(2)": -0.33}}}, "doses": [{"dose": "MoO2(acac)2", "sum": "MoO2(acac)2(g) + 14/11 B* → Mo(s) + 14/11 BH2OC(CH3)(CHC(CH3)(O))(g) + 0.4242 CH3C(O)CHCCH2(g) + 1.515 CO2(g)", "steps": [{"step": "MoO2(acac)2(g) → MoO2(acac)2*", "rev-vdW-DF2": [-7.17, 0.0, 3.7, 3.6, 3.6], "r²SCAN+rVV10": [-8.0, 0.0, 3.7, 3.6, 3.6], "optB88-vdW": [-6.97, 0.0, 3.7, 3.6, 3.6], "RPBE": [-3.54, 0.0, 3.7, 3.6, 3.6]}, {"step": "MoO2(acac)2* → MoO2(acac)* + acac*", "note": "Its lowest proposed path had no saddle. Any further barrier is the height of a pose on that path over the lowest one.", "rev-vdW-DF2": [-1.91, 7.7, 8.7, 9.4], "r²SCAN+rVV10": [-2.15, 0.55, 6.6, 7.8, 8.7], "optB88-vdW": [-1.71, 0.23, 10.0, 10.6, 11.1], "RPBE": [-1.48, 0.0, 13.0, 13.1, 13.1], "log10_prefactor": 12.6}, {"step": "MoO2(acac)* → MoO(acac)* + O*", "rev-vdW-DF2": [-0.87, 0.28, 9.9, 10.5, 10.8], "r²SCAN+rVV10": [-0.92, 0.32, 9.6, 10.2, 10.6], "optB88-vdW": [-0.94, 0.25, 10.2, 10.7, 11.0], "RPBE": [-0.99, 0.11, 11.8, 12.0, 12.1], "bonds_at_the_saddle": "Mo–O 2.62 Å", "log10_prefactor": 13.0}, {"step": "MoO(acac)* → MoO* + acac*", "rev-vdW-DF2": [0.17, 0.67, 6.0, 7.3, 8.2], "r²SCAN+rVV10": [0.23, 0.77, 4.9, 6.4, 7.4], "optB88-vdW": [0.18, 0.54, 7.3, 8.4, 9.2], "RPBE": [-0.06, 0.21, 10.9, 11.4, 11.7], "bonds_at_the_saddle": "Mo–C 3.02 Å", "log10_prefactor": 13.2}, {"step": "acac* → CH3C(O)CHC(CH2)O* + H*", "times": "8/11", "rev-vdW-DF2": [-0.64, 0.38, 10.0, 10.5, 10.9], "r²SCAN+rVV10": [-0.77, 0.36, 10.1, 10.6, 11.0], "optB88-vdW": [-0.58, 0.42, 9.6, 10.2, 10.6], "RPBE": [-0.47, 0.53, 8.4, 9.2, 9.8], "bonds_at_the_saddle": "C–H 1.46 Å", "log10_prefactor": 13.8}, {"step": "CH3C(O)CHC(CH2)O* → CH2C(O)CHC(CH2)O* + H*", "times": "0.303", "rev-vdW-DF2": [-0.37, 0.55, 7.9, 8.8, 9.3], "r²SCAN+rVV10": [0.56, 7.8, 8.6, 9.2], "optB88-vdW": [-0.36, 0.6, 7.4, 8.3, 9.0], "RPBE": [-0.2, 0.75, 5.7, 6.9, 7.8], "bonds_at_the_saddle": "C–H 1.46 Å", "log10_prefactor": 13.6}, {"step": "CH2C(O)CHC(CH2)O* → CH2C(O)CHC(CH)O* + H*", "times": "0.303", "rev-vdW-DF2": [-0.73, 0.47, 9.5, 10.0, 10.5], "r²SCAN+rVV10": [-0.85, 0.46, 9.6, 10.2, 10.6], "optB88-vdW": [-0.66, 0.58, 8.3, 9.1, 9.6], "RPBE": [-0.54, 0.72, 6.8, 7.8, 8.6], "bonds_at_the_saddle": "C–H 1.56 Å", "log10_prefactor": 14.2}, {"step": "CH3C(O)CHC(CH2)O* → CH3C(O)CHCCH2* + O*", "times": "0.4242", "rev-vdW-DF2": [-1.24, 0.69, 6.5, 7.8, 8.7], "r²SCAN+rVV10": [-1.29, 0.81, 5.2, 6.7, 7.8], "optB88-vdW": [-1.21, 0.59, 7.6, 8.6, 9.4], "RPBE": [-1.16, 0.4, 9.5, 10.3, 10.8], "bonds_at_the_saddle": "C–O 1.91 Å", "log10_prefactor": 13.8}, {"step": "CH2C(O)CHC(CH)O* → CH2C(O)CHC(C)O* + H*", "times": "0.303", "rev-vdW-DF2": [-0.62, 0.3, 10.9, 11.4, 11.7], "r²SCAN+rVV10": [-0.69, 0.31, 10.8, 11.2, 11.5], "optB88-vdW": [-0.65, 0.33, 10.5, 11.0, 11.4], "RPBE": [-0.66, 0.32, 10.7, 11.2, 11.5], "bonds_at_the_saddle": "C–H 1.50 Å", "log10_prefactor": 14.0}, {"step": "CH2C(O)CHC(C)O* → CH2C(O)CC(C)O* + H*", "times": "0.303", "rev-vdW-DF2": [-0.05, 1.07, 3.6, 5.3, 6.5], "r²SCAN+rVV10": [-0.11, 1.12, 3.1, 4.9, 6.1], "optB88-vdW": [0.12, 1.28, 1.3, 3.4, 4.9], "RPBE": [0.12, 1.29, 1.2, 3.3, 4.8], "bonds_at_the_saddle": "C–H 1.61 Å", "log10_prefactor": 14.7}, {"step": "CH2C(O)CC(C)O* → CHC(O)CC(C)O* + H*", "times": "0.303", "rev-vdW-DF2": [-0.58, 0.39, 10.1, 10.7, 11.0], "r²SCAN+rVV10": [-0.66, 0.4, 10.0, 10.6, 11.0], "optB88-vdW": [-0.6, 0.44, 9.6, 10.2, 10.7], "RPBE": [-0.62, 0.4, 10.0, 10.5, 10.9], "bonds_at_the_saddle": "C–H 1.54 Å", "log10_prefactor": 14.1}, {"step": "CHC(O)CC(C)O* → CC(O)CC(C)O* + H*", "times": "0.303", "rev-vdW-DF2": [0.08, 0.91, 5.1, 6.5, 7.5], "r²SCAN+rVV10": [0.01, 0.92, 5.0, 6.4, 7.5], "optB88-vdW": [0.08, 1.01, 4.1, 5.7, 6.8], "RPBE": [0.03, 0.98, 4.4, 6.0, 7.1], "bonds_at_the_saddle": "C–H 1.64 Å", "log10_prefactor": 14.6}, {"step": "CC(O)CC(C)O* → CC(C)O* + CCO*", "times": "0.303", "rev-vdW-DF2": [-0.15, 1.2, 1.5, 3.7, 5.2], "r²SCAN+rVV10": [-0.18, 1.2, 1.6, 3.7, 5.2], "optB88-vdW": [-0.11, 1.28, 0.7, 2.9, 4.5], "RPBE": [-0.25, 1.19, 1.7, 3.8, 5.3], "bonds_at_the_saddle": "C–C 2.17 Å", "log10_prefactor": 14.2}, {"step": "CH3C(O)CHCCH2* → CH3C(O)CHCCH2(g)", "times": "0.4242", "rev-vdW-DF2": [4.66, 4.66, -29.5, -20.8, -14.8], "r²SCAN+rVV10": [5.11, 5.11, -34.3, -24.8, -18.2], "optB88-vdW": [4.47, 4.47, -27.5, -19.2, -13.4], "RPBE": [2.9, 2.9, -10.7, -5.3, -1.6], "log10_prefactor": 20.2}, {"step": "CC(C)O* → CCO* + C*", "times": "0.303", "rev-vdW-DF2": [-0.25, 1.03, 3.2, 5.0, 6.3], "r²SCAN+rVV10": [-0.33, 1.06, 2.8, 4.7, 6.1], "optB88-vdW": [-0.31, 1.03, 3.2, 5.0, 6.3], "RPBE": [-0.34, 0.98, 3.7, 5.5, 6.7], "bonds_at_the_saddle": "C–C 2.15 Å", "log10_prefactor": 14.1}, {"step": "MoO* → Mo(s) + O*, as at a kink, with no saddle by assumption", "reaction_energy_eV": {"rev-vdW-DF2": -0.34, "r²SCAN+rVV10": -0.37, "optB88-vdW": -0.3, "RPBE": -0.28}}, {"step": "B* + H* → BH*", "times": "14/11", "rev-vdW-DF2": [0.02, 0.41, 8.9, 9.6, 10.1], "r²SCAN+rVV10": [0.1, 0.46, 8.4, 9.2, 9.8], "optB88-vdW": [0.02, 0.44, 8.5, 9.3, 9.9], "RPBE": [0.04, 0.43, 8.7, 9.4, 10.0], "bonds_at_the_saddle": "B–H 1.79 Å", "log10_prefactor": 13.2}, {"step": "BH* + H* → BH2*", "times": "14/11", "rev-vdW-DF2": [0.11, 0.47, 8.3, 9.1, 9.7], "r²SCAN+rVV10": [0.17, 0.52, 7.7, 8.6, 9.3], "optB88-vdW": [0.13, 0.5, 7.9, 8.8, 9.5], "RPBE": [0.14, 0.49, 8.0, 8.9, 9.5], "bonds_at_the_saddle": "B–H 1.79 Å", "log10_prefactor": 13.2}, {"step": "acac* + BH2* → BH2OC(CH3)(CHC(CH3)(O))*", "times": "14/11", "rev-vdW-DF2": [0.85, 1.29, -1.1, 1.3, 3.0], "r²SCAN+rVV10": [0.95, 1.42, -2.5, 0.2, 2.1], "optB88-vdW": [0.83, 1.26, -0.8, 1.6, 3.3], "RPBE": [0.72, 1.22, -0.3, 2.0, 3.6], "bonds_at_the_saddle": "B–O 2.00 Å", "log10_prefactor": 12.7}, {"step": "BH2OC(CH3)(CHC(CH3)(O))* → BH2OC(CH3)(CHC(CH3)(O))(g)", "times": "14/11", "rev-vdW-DF2": [3.56, 3.56, -19.7, -12.9, -8.2], "r²SCAN+rVV10": [4.04, 4.04, -24.8, -17.1, -11.8], "optB88-vdW": [3.36, 3.36, -17.5, -11.1, -6.6], "RPBE": [1.84, 1.84, -1.3, 2.2, 4.7], "log10_prefactor": 18.4}, {"step": "CCO* → CO* + C*", "times": "1.515", "rev-vdW-DF2": [0.04, 0.85, 4.3, 5.8, 6.9], "r²SCAN+rVV10": [0.06, 0.98, 2.9, 4.7, 6.0], "optB88-vdW": [0.04, 0.85, 4.3, 5.8, 6.9], "RPBE": [0.0, 0.85, 4.3, 5.9, 6.9], "bonds_at_the_saddle": "C–C 1.98 Å", "log10_prefactor": 13.3}, {"step": "CO* + O* → CO2*", "times": "1.515", "rev-vdW-DF2": [1.21, 1.62, -5.1, -2.0, 0.1], "r²SCAN+rVV10": [1.28, 1.73, -6.2, -3.0, -0.7], "optB88-vdW": [1.2, 1.6, -4.9, -1.9, 0.2], "RPBE": [1.24, 1.69, -5.8, -2.6, -0.4], "bonds_at_the_saddle": "C–O 1.65 Å", "log10_prefactor": 12.2}, {"step": "CO2* → CO2(g)", "times": "1.515", "rev-vdW-DF2": [2.07, 2.07, -5.6, -1.8, 0.9], "r²SCAN+rVV10": [2.34, 2.34, -8.4, -4.1, -1.1], "optB88-vdW": [2.05, 2.05, -5.3, -1.5, 1.1], "RPBE": [1.08, 1.08, 5.0, 7.0, 8.3], "log10_prefactor": 16.5}, {"step": "2 C* → C2*", "times": "10/11", "rev-vdW-DF2": [-0.3, 1.32, -0.6, 1.9, 3.6], "r²SCAN+rVV10": [-0.34, 1.4, -1.5, 1.1, 3.0], "optB88-vdW": [-0.32, 1.34, -0.8, 1.7, 3.5], "RPBE": [-0.36, 1.28, -0.1, 2.2, 3.9], "bonds_at_the_saddle": "C–C 1.97 Å", "log10_prefactor": 13.5}, {"step": "C2* + O* → CCO*", "times": "10/11", "rev-vdW-DF2": [1.62, 1.89, -7.2, -3.7, -1.3], "r²SCAN+rVV10": [1.78, 2.08, -9.2, -5.4, -2.7], "optB88-vdW": [1.64, 1.9, -7.4, -3.8, -1.4], "RPBE": [1.56, 1.85, -6.9, -3.4, -1.0], "bonds_at_the_saddle": "C–O 1.71 Å", "log10_prefactor": 12.9}]}, {"dose": "B2H6", "sum": "14/11 BH3(g) → 21/11 H2(g) + 14/11 B*", "steps": [{"step": "BH3(g) → BH3*", "times": "14/11", "rev-vdW-DF2": [-2.88, 0.0, 0.8, 2.4, 3.6], "r²SCAN+rVV10": [-3.12, 0.0, 0.1, 1.9, 3.2], "optB88-vdW": [-2.64, 0.0, 1.4, 2.9, 4.0], "RPBE": [-2.29, 0.0, 1.3, 2.9, 4.0]}, {"step": "BH3* → BH2* + H*", "times": "14/11", "rev-vdW-DF2": [-0.64, 0.03, 13.0, 13.1, 13.1], "r²SCAN+rVV10": [-0.73, 0.03, 13.0, 13.1, 13.1], "optB88-vdW": [-0.65, 0.05, 13.0, 13.0, 13.1], "RPBE": [-0.7, 0.04, 13.0, 13.1, 13.1], "bonds_at_the_saddle": "B–H 1.68 Å", "log10_prefactor": 13.3}, {"step": "BH2* → BH* + H*", "times": "14/11", "rev-vdW-DF2": [-0.11, 0.36, 10.1, 10.7, 11.0], "r²SCAN+rVV10": [-0.17, 0.35, 10.2, 10.8, 11.1], "optB88-vdW": [-0.13, 0.37, 9.9, 10.5, 10.9], "RPBE": [-0.14, 0.35, 10.2, 10.7, 11.1], "bonds_at_the_saddle": "B–H 1.79 Å", "log10_prefactor": 13.8}, {"step": "BH* → B* + H*", "times": "14/11", "rev-vdW-DF2": [-0.02, 0.39, 9.4, 10.1, 10.5], "r²SCAN+rVV10": [-0.1, 0.36, 9.7, 10.3, 10.7], "optB88-vdW": [-0.02, 0.42, 9.1, 9.8, 10.3], "RPBE": [-0.04, 0.39, 9.5, 10.1, 10.6], "bonds_at_the_saddle": "B–H 1.79 Å", "log10_prefactor": 13.5}, {"step": "2 H* → H2*", "times": "21/11", "rev-vdW-DF2": [1.09, 1.13, 1.6, 3.8, 5.3], "r²SCAN+rVV10": [1.22, 1.23, 0.1, 2.6, 4.3], "optB88-vdW": [1.1, 1.15, 1.4, 3.6, 5.1], "RPBE": [1.1, 1.13, 1.5, 3.7, 5.2], "bonds_at_the_saddle": "H–H 1.11 Å", "log10_prefactor": 13.7}, {"step": "H2* → H2(g)", "times": "21/11", "rev-vdW-DF2": [0.44, 0.44, 10.3, 11.0, 11.5], "r²SCAN+rVV10": [0.57, 0.57, 8.9, 9.9, 10.5], "optB88-vdW": [0.41, 0.41, 10.6, 11.3, 11.8], "RPBE": [0.27, 0.27, 12.1, 12.5, 12.8], "log10_prefactor": 14.9}]}]}, "competing_reactions": {"fastest_steps_of_each_reactant_and_ligand": {"MoO2(acac)2*": [{"step": "MoO2(acac)2* → MoO(acac)2* + O*", "rev-vdW-DF2": [-1.41, 0.14, 10.9, 11.1, 11.3], "r²SCAN+rVV10": [-1.65, 0.14, 10.8, 11.1, 11.3], "optB88-vdW": [-1.26, 0.15, 10.8, 11.0, 11.2], "RPBE": [-0.81, 0.15, 10.7, 11.0, 11.2], "bonds_at_the_saddle": "Mo–O 3.33 Å", "log10_prefactor": 12.3}, {"step": "MoO2(acac)2* → MoO2(acac)* + acac*", "values": "as above"}, {"step": "MoO2(acac)2* → MoO2(CH3C(O)CHC(CH2)O)(acac)* + H*", "rev-vdW-DF2": [-1.48, 0.59, 7.7, 8.6, 9.3], "r²SCAN+rVV10": [-1.71, 0.5, 8.6, 9.4, 9.9], "optB88-vdW": [-1.28, 0.62, 7.3, 8.3, 9.1], "RPBE": [-0.7, 0.42, 9.5, 10.1, 10.6], "bonds_at_the_saddle": "C–H 1.40 Å", "log10_prefactor": 13.8}, {"step": "MoO2(acac)2* → MoO2(acac)2(g)", "rev-vdW-DF2": [7.17, 7.17, -55.4, -41.9, -32.5], "r²SCAN+rVV10": [8.0, 8.0, -64.3, -49.3, -38.8], "optB88-vdW": [6.97, 6.97, -53.3, -40.2, -31.0], "RPBE": [3.54, 3.54, -16.8, -10.0, -5.3], "log10_prefactor": 21.1}], "BH3*": [{"step": "BH3* → BH2* + H*", "values": "as above"}, {"step": "BH3* → BH3(g)", "rev-vdW-DF2": [2.88, 2.88, -14.2, -8.9, -5.1], "r²SCAN+rVV10": [3.12, 3.12, -16.8, -11.0, -6.9], "optB88-vdW": [2.64, 2.64, -11.7, -6.8, -3.4], "RPBE": [2.29, 2.29, -7.9, -3.7, -0.7], "log10_prefactor": 16.4}], "acac*": [{"step": "acac* → CH3C(O)CHC(CH2)O* + H*", "values": "as above"}, {"step": "acac* + O* → CH3C(O)CHC(CH2)O* + OH*", "rev-vdW-DF2": [0.14, 1.26, 0.3, 2.5, 4.1], "r²SCAN+rVV10": [0.08, 1.33, -0.5, 1.9, 3.6], "optB88-vdW": [0.2, 1.14, 1.6, 3.6, 5.0], "RPBE": [0.19, 1.04, 2.6, 4.4, 5.7], "bonds_at_the_saddle": "C–H 1.46 Å, H–O 1.19 Å", "log10_prefactor": 13.6}]}, "the_precursor_alone": {"about": "One dose and purge of the precursor on the clean face at 400 °C, in rev-vdW-DF2's simulation.", "gases_given_off_less_taken_up_per_nm2": {"H2(g)": 15, "CO(g)": 12, "MoO2(acac)2(g)": -2.1}, "left_on_each_nm2": {"C*": 5.3, "C2*": 1.9, "O*": 0.85}, "one_of_its_routes": "MoO2(acac)2(g) → Mo(s) + 6 CO(g) + 7 H2(g) + 4 C*", "steps": [{"step": "MoO2(acac)2(g) → MoO2(acac)2*", "values": "as above"}, {"step": "MoO2(acac)2* → MoO2(acac)* + acac*", "values": "as above"}, {"step": "MoO2(acac)* → MoO(acac)* + O*", "values": "as above"}, {"step": "MoO(acac)* → MoO* + acac*", "values": "as above"}, {"step": "acac* → CH3C(O)CHC(CH2)O* + H*", "times": "2", "values": "as above"}, {"step": "CH3C(O)CHC(CH2)O* → CH2C(O)CHC(CH2)O* + H*", "times": "2", "values": "as above"}, {"step": "CH2C(O)CHC(CH2)O* → CH2C(O)CHC(CH)O* + H*", "times": "2", "values": "as above"}, {"step": "CH2C(O)CHC(CH)O* → CH2C(O)CHC(C)O* + H*", "times": "2", "values": "as above"}, {"step": "CH2C(O)CHC(C)O* → CH2C(O)CC(C)O* + H*", "times": "2", "values": "as above"}, {"step": "CH2C(O)CC(C)O* → CHC(O)CC(C)O* + H*", "times": "2", "values": "as above"}, {"step": "CHC(O)CC(C)O* → CC(O)CC(C)O* + H*", "times": "2", "values": "as above"}, {"step": "CC(O)CC(C)O* → CC(C)O* + CCO*", "times": "2", "values": "as above"}, {"step": "CC(C)O* → CCO* + C*", "times": "2", "values": "as above"}, {"step": "CCO* → CO* + C*", "times": "4", "values": "as above"}, {"step": "MoO* → Mo(s) + O*, as at a kink, with no saddle by assumption", "values": "as above"}, {"step": "C* + O* → CO*", "times": "2", "rev-vdW-DF2": [1.35, 1.9, -6.9, -3.4, -0.9], "r²SCAN+rVV10": [1.5, 2.06, -8.6, -4.8, -2.1], "optB88-vdW": [1.36, 1.9, -6.9, -3.4, -0.9], "RPBE": [1.21, 1.83, -6.2, -2.8, -0.4], "bonds_at_the_saddle": "C–O 1.81 Å", "log10_prefactor": 13.3}, {"step": "CO* → CO(g)", "times": "6", "rev-vdW-DF2": [2.23, 2.23, -7.3, -3.2, -0.4], "r²SCAN+rVV10": [2.42, 2.42, -9.3, -4.9, -1.8], "optB88-vdW": [2.12, 2.12, -6.1, -2.3, 0.4], "RPBE": [1.59, 1.59, -0.5, 2.4, 4.4], "log10_prefactor": 16.4}, {"step": "2 H* → H2*", "times": "7", "values": "as above"}, {"step": "H2* → H2(g)", "times": "7", "values": "as above"}]}, "by_thermodynamics": {"about": "Each reactant's most favourable overall reaction by itself or with the film, whatever its rate, among the calculated solids and this network's gases, by rev-vdW-DF2's free energy at 300 °C.", "MoO2(acac)2": {"reaction": "22 Mo(s) + MoO2(acac)2(g) → 10 Mo2C(s) + 3 MoO2(s) + 7 H2(g)", "electronic energy, and free energy at 200, 300 and 400 °C with each gas at 1 bar, in eV": {"rev-vdW-DF2": [-9.83, -14.19, -14.71, -15.26], "r²SCAN+rVV10": [-9.15, -13.51, -14.02, -14.58], "optB88-vdW": [-9.86, -14.22, -14.74, -15.29], "RPBE": [-4.79, -9.15, -9.66, -10.22]}, "agreement": "The functionals agree on the sign at 300 °C, where they differ by up to 5.08 eV, or 38% of its mean size."}, "B2H6": {"reaction": "2 Mo(s) + B2H6(g) → 2 MoB(s) + 3 H2(g)", "electronic energy, and free energy at 200, 300 and 400 °C with each gas at 1 bar, in eV": {"rev-vdW-DF2": [-2.15, -3.48, -3.68, -3.89], "r²SCAN+rVV10": [-2.09, -3.41, -3.61, -3.82], "optB88-vdW": [-1.77, -3.1, -3.3, -3.51], "RPBE": [-1.76, -3.09, -3.29, -3.5]}, "agreement": "The functionals agree on the sign at 300 °C, where they differ by up to 0.39 eV, or 11% of its mean size."}}, "decomposition_in_the_gas": {"method": "Single points in Gaussian bases in our DFT code, on PBE0-D3(BJ) structures, for the single steps that a search with the learned potential OrbMol-v2 found likeliest. Saddles have transition-state theory's rates, and bonds that break without one a ceiling, from rejoining at every collision. The rates are for 10 Pa of the vapour in 100 Pa of N2, and are forward ones alone, so less is lost where the products rejoin. Surfaces, chains and routes of several steps aren't counted, and can be far faster. Against 5 measured rates of silanes' and aluminium alkyls' eliminations at high pressure, the rates were off by a mean factor of 18.1 in ωB97M-V, 19.8 in PBE0-D3(BJ) and 86.0 in r²SCAN-D4. As free-energy barriers, in ωB97M-V, 8 differences between them of over 0.2 eV (0.68 on average) were 29% off, and 100% had the right sign. So ωB97M-V missed our pass mark (tenfold, with differences under 50% off and 85% right in sign). No transition metal's rate was checked, nor the slowing at low pressure. These rates aren't in the simulation.", "MoO2(acac)2": {"fastest_at_400_°C": "MoO2(acac)2 → MoO2(CH3C(O)CHC(CH2)O) + Hacac", "log10 of the calculated channels' forward rate per second at 200, 300 and 400 °C": {"ωB97M-V": [-7.6, -4.1, -1.4], "PBE0-D3(BJ)": [-6.2, -2.9, -0.6], "r²SCAN-D4": [-5.9, -2.7, -0.4], "ωB97M(2)": [-8.1, -4.5, -2.0], "CCSD(T)": [-8.0, -4.4, -1.9]}}, "B2H6": {"fastest_at_400_°C": "BH3 → BH + H2", "doubts": ["These are the rates of the route through single BH3 alone, and neither the vapour's rate nor a ceiling on it: at 300 °C it's mostly oligomers, which may decompose far faster by themselves.", "The splitting of B2H6 isn't counted as decomposition. In ωB97M-V, under 0.1% of the formula units in 10 Pa are single BH3 at 100 °C, and 12.3% at 400 °C. The total lacks their reactions with each other, and the oligomers' own channels."], "log10 of the calculated channels' forward rate per second at 200, 300 and 400 °C": {"ωB97M-V": [-31.9, -23.5, -17.6], "PBE0-D3(BJ)": [-34.6, -25.7, -19.4], "r²SCAN-D4": [-33.9, -25.1, -19.0], "ωB97M(2)": [-32.9, -24.3, -18.2], "CCSD(T)": [-30.6, -22.4, -16.6]}}}}, "simulated_growth": {"about": "Simulated every 25 °C. Growth is the metal's atoms a nm² in the last cycle, and counts from 0.15. It's unlimited, as in chemical vapour deposition, if it's over 30 or if a dose of the precursor by itself still deposits over a quarter as much after 200 to 1,900 s of it, on the shared steps, which lack any traps or routes that this cycle's add. That deposit may then still be changing, by tenfold or more. What one reactant deposits otherwise is named at about that share, and etching is a net loss of the metal. Such rates assume an endless supply of gas. Self-limited growth needn't be saturated, since the cycle may clear the residues that stop a reactant by itself. A window is where growth is self-limited, the metal's share of the deposit is within 9 at.% of the film's, the precursor doesn't go on depositing with its residues, and no foreign solid is named. One is named only if it's favoured at the end of every dose (in unlimited growth, of the precursor's), among the elements and the incomplete set of compounds, nearly all binary, that were calculated. The face also has to hold over one atom a nm² of each of its foreign elements, even if only in whole ligands, so a solid may be favoured within a window too. Of several, the one that gains most for each of its atoms is named, though another may be more stable. All four functionals put every checked deposition from a halide, a carbonyl or RuO4 too far uphill, by about half of its enthalpy's mean size, so a lack of growth, or etching, may be false even where they agree.", "doubt": "In the model all sites are alike, and each fragment and top has the best place that was found, so on this face every site can act as the step's edge, and the terraces have no paths of their own. As the precursor lands, a ligand already lets go of much of its hold on the metal, so its binding includes that, and its first barriers aren't those of the whole molecule. Whether a search finds such a form is partly chance, and can make similar precursors' binding differ by over 2 eV. The precursor's carbon has no sink in the model's main runs, so any that stays shuts the face, and limits the growth by assumption. A lack of deposition by the precursor alone, or a window's upper end, is therefore no sign that it's stable. In the other limit, if its carbon can also become graphite with no barrier, which may be too easy, the precursor alone first goes on depositing at 500 °C in rev-vdW-DF2. Only bare C atoms and chains become graphite, so any other fragments can jam the face, and delay that by over 100 K. Near or below the simulated amounts of B* and C*, DFT's layers rebuild the face or react, so their saturation is unsure, and a real face may go on reacting.", "rev-vdW-DF2": {"outcomes": {"50 °C": "no growth of Mo, with solid MoB2 favoured", "75 to 100 °C": "no growth of Mo, with solid B6O favoured", "125 to 650 °C": "no growth of Mo, with solid B favoured"}, "°C": [100, 150, 200, 250, 300, 350, 400], "Mo in a cycle": [0, 0, 0, 0, 0, 0, 0], "Mo from the precursor alone, with no sink for its carbon": [0, 0, 0, 0, 0.022, 0, 0], "Mo from the precursor alone, if its residues can form solids, and its carbon graphite, with no barrier": [0, 0, 0, 0, 0, 0, 0], "C left in broken ligands by its first dose": [9.3, 8.4, 9.2], "at_400_°C_where_the_cycles_give_no_growth": {"left_on_each_nm2": {"B*": 25, "C2*": 5.1, "C*": 2.3}, "most_limiting_step": "The face is still slowly filling with C, of which the doses remove less than they bring."}}, "r²SCAN+rVV10": {"outcomes": {"50 to 75 °C": "no growth of Mo, with solid MoB2 favoured", "100 to 125 °C": "no growth of Mo, with solid B6O favoured", "150 to 650 °C": "no growth of Mo, with solid B favoured"}, "°C": [100, 150, 200, 250, 300, 350, 400], "Mo in a cycle": [0, 0, 0, 0, 0, 0, 0], "Mo from the precursor alone, with no sink for its carbon": [0, 0, 0, 0, 0, 0.015, 0], "Mo from the precursor alone, if its residues can form solids, and its carbon graphite, with no barrier": [0, 0.0065, 0.0052, 0, 0, 0, 0], "still_changing_in_the_last_cycle": "350 °C", "C left in broken ligands by its first dose": [10, 8.7], "at_400_°C_where_the_cycles_give_no_growth": {"left_on_each_nm2": {"B*": 25, "C2*": 6.2, "C*": 0.8}, "most_limiting_step": "The face is still slowly filling with C, of which the doses remove less than they bring."}}, "optB88-vdW": {"outcomes": {"50 to 125 °C": "no growth of Mo, with solid B6O favoured", "150 to 650 °C": "no growth of Mo, with solid B favoured"}, "°C": [100, 150, 200, 250, 300, 350, 400], "Mo in a cycle": [0, 0, 0, 0, 0, 0, 0], "Mo from the precursor alone, with no sink for its carbon": [0, 0, 0, 0, 0.019, 0, 0], "Mo from the precursor alone, if its residues can form solids, and its carbon graphite, with no barrier": [0, 0, 0, 0, 0, 0, 0], "C left in broken ligands by its first dose": [8.2, 8.5], "at_400_°C_where_the_cycles_give_no_growth": {"left_on_each_nm2": {"B*": 25, "C2*": 5.5, "C*": 1.8}, "most_limiting_step": "The face is still slowly filling with C, of which the doses remove less than they bring."}}, "RPBE": {"outcomes": {"50 to 75 °C": "no growth of Mo, with solid MoB2 favoured", "100 to 650 °C": "no growth of Mo, with solid B favoured"}, "°C": [100, 150, 200, 250, 300, 350, 400], "Mo in a cycle": [0, 0, 0, 0, 0, 0.012, 0], "Mo from the precursor alone, with no sink for its carbon": [0, 0, 0, 0, 0, 0.016, 0], "Mo from the precursor alone, if its residues can form solids, and its carbon graphite, with no barrier": [0, 0, -0.0098, 0, 0, 0, 0.12], "still_changing_in_the_last_cycle": "350 °C", "C left in broken ligands by its first dose": [8.9, 10, 9.9, 9.8, 7.7, 6.8, 6.1], "at_400_°C_where_the_cycles_give_no_growth": {"left_on_each_nm2": {"B*": 25, "C*": 4.6, "C2*": 2.7}, "most_limiting_step": "The face is still slowly filling with C, of which the doses remove less than they bring."}}, "rev-vdW-DF2, if every adsorbate crowds every other": {"50 °C": "no growth of Mo, with solid C favoured", "75 to 250 °C": "no growth of Mo, with solid B2O3 favoured", "275 to 300 °C": "no growth of Mo, with solid MoB2 favoured", "325 to 350 °C": "no growth of Mo, with solid B2O3 favoured", "375 to 650 °C": "no growth of Mo, with solid MoB2 favoured"}}, "one_simulated_cycle": {"about": "Cycle 100 of rev-vdW-DF2's simulation at 400 °C, on each nm². Only the largest amounts are given.", "doses": [{"dose": "MoO2(acac)2", "gases_given_off_less_taken_up": {}, "left_after_its_purge": {"B*": 25, "C2*": 5.1, "C*": 2.3}}, {"dose": "B2H6", "gases_given_off_less_taken_up": {}, "left_after_its_purge": {"B*": 25, "C2*": 5.1, "C*": 2.3}}]}, "simulated_window_up_to_400_°C": {"rev-vdW-DF2": "none", "r²SCAN+rVV10": "none", "optB88-vdW": "none", "RPBE": "none", "agreement": "No functional has one.", "rev-vdW-DF2, if every adsorbate crowds every other": "none"}}